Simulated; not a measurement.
{"series": "In–Pd pairs in conductors", "what_changes": "the host", "about": "These values are gathered from the members' own records, and the series may have further members that aren't given here. A pair of members is compared in the methods that have both. The methods disagree on it if two put it in opposite orders, each by more than any stated margin, and it's otherwise too close to tell if one is within that margin. Signs are counted likewise. A percentage is null where the mean size is within the margin. Agreement between methods doesn't show that they're right.", "quantities": [{"quantity": "the greatest binding energy among the forms calculated, positive where the two attract, in eV", "methods_and_checks": ["Plane-wave PAW DFT in VASP 6.6.1, at 0 K and with no zero-point energy, in one periodic supercell of the ideal crystal. The learned potential PET-MAD proposed starts, and r²SCAN relaxed them. PBEsol and RPBE are single points on those structures, scaled to each one's own volume, and might themselves prefer others. All three share r²SCAN's corrections for a denser k-mesh and for elastic images. Against five measured pairs of substitutional metals in Cu and Ag, r²SCAN's mean error is 0.03 eV (29%), and it missed our mark on their differences, so close members may be out of order. It binds six measured pairs with interstitial guests in Nb and Ta 8 to 80% too weakly, which met our mark for two interstitials, and missed it for an interstitial with a substitutional guest. Compounds haven't been checked. In three tests in Al and Cu, a larger cell moved r²SCAN's values by 0.001 to 0.08 eV (2 to 60%)."], "members": [{"member": "Ag, with In (in place of Ag) and Pd (in place of Ag)", "note": "r²SCAN's are 2.79 Å apart. Its own record lists doubts.", "r²SCAN": 0.11, "PBEsol": 0.111, "RPBE": 0.094}, {"member": "Cu, with In (in place of Cu) and Pd (in place of Cu)", "note": "r²SCAN's are 2.63 Å apart.", "r²SCAN": 0.088, "PBEsol": 0.085, "RPBE": 0.101}], "agreement": {"margin": 0.02, "all methods": {"on_each_member's_sign": {"agree": 2, "disagree": 0}, "on_each_pair's_order": {"agree": 0, "disagree": 0, "too_close_to_tell": 1}}, "PBEsol against r²SCAN": {"on_each_member's_sign": {"agree": 2, "disagree": 0}, "on_each_pair's_order": {"agree": 1, "disagree": 0}, "mean_difference": -0.001, "mean_absolute_difference_as_percent_of_the_mean_size": 2.0, "mean_absolute_difference_in_changes_between_members_as_percent_of_their_mean_size": 18.2}, "RPBE against r²SCAN": {"on_each_member's_sign": {"agree": 2, "disagree": 0}, "on_each_pair's_order": {"agree": 0, "disagree": 0, "too_close_to_tell": 1}, "mean_difference": -0.0015, "mean_absolute_difference_as_percent_of_the_mean_size": 14.6, "mean_absolute_difference_in_changes_between_members_as_percent_of_their_mean_size": 131.8}}}, {"quantity": "the binding energy of the closest form calculated (r²SCAN's lowest of any within 0.15 Å of the least distance), positive where the two attract, in eV", "methods_and_checks": ["Plane-wave PAW DFT in VASP 6.6.1, at 0 K and with no zero-point energy, in one periodic supercell of the ideal crystal. The learned potential PET-MAD proposed starts, and r²SCAN relaxed them. PBEsol and RPBE are single points on those structures, scaled to each one's own volume, and might themselves prefer others. All three share r²SCAN's corrections for a denser k-mesh and for elastic images. Against five measured pairs of substitutional metals in Cu and Ag, r²SCAN's mean error is 0.03 eV (29%), and it missed our mark on their differences, so close members may be out of order. It binds six measured pairs with interstitial guests in Nb and Ta 8 to 80% too weakly, which met our mark for two interstitials, and missed it for an interstitial with a substitutional guest. Compounds haven't been checked. In three tests in Al and Cu, a larger cell moved r²SCAN's values by 0.001 to 0.08 eV (2 to 60%)."], "members": [{"member": "Ag, with In (in place of Ag) and Pd (in place of Ag)", "note": "r²SCAN's are 2.79 Å apart. Its own record lists doubts.", "r²SCAN": 0.11, "PBEsol": 0.111, "RPBE": 0.094}, {"member": "Cu, with In (in place of Cu) and Pd (in place of Cu)", "note": "r²SCAN's are 2.63 Å apart.", "r²SCAN": 0.088, "PBEsol": 0.085, "RPBE": 0.101}], "agreement": {"margin": 0.02, "all methods": {"on_each_member's_sign": {"agree": 2, "disagree": 0}, "on_each_pair's_order": {"agree": 0, "disagree": 0, "too_close_to_tell": 1}}, "PBEsol against r²SCAN": {"on_each_member's_sign": {"agree": 2, "disagree": 0}, "on_each_pair's_order": {"agree": 1, "disagree": 0}, "mean_difference": -0.001, "mean_absolute_difference_as_percent_of_the_mean_size": 2.0, "mean_absolute_difference_in_changes_between_members_as_percent_of_their_mean_size": 18.2}, "RPBE against r²SCAN": {"on_each_member's_sign": {"agree": 2, "disagree": 0}, "on_each_pair's_order": {"agree": 0, "disagree": 0, "too_close_to_tell": 1}, "mean_difference": -0.0015, "mean_absolute_difference_as_percent_of_the_mean_size": 14.6, "mean_absolute_difference_in_changes_between_members_as_percent_of_their_mean_size": 131.8}}}]}